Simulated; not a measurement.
{"material": "amorphous SiO₂/largely crystalline HfO₂ with an oxide layer of 50% Tb and 50% W", "family": "dipole layers between amorphous silica and largely crystalline hafnia", "design": {"dopant": "W", "codopant": "Tb", "share": 50}, "added_cations_1e14_per_cm2": {"Tb": 3.63, "W": 3.63}, "method": "Learned potentials made this structure. NEP89 quenched the two films, and PET-MAD relaxed them, and then, with every mass set to 25 u, melted the middle of the stack at 5000 K, held it at 3200 K for 4.5 ps, cooled it to 1400 K in 9 ps and then to 100 K, and relaxed it. r²SCAN in our DFT code at 500 eV (PAW, Γ point, dipole correction) then relaxed it for up to 12 steps, towards 0.12 eV/Å. Atoms tagged 0 stayed where the potentials put them, and those tagged 2 moved as one body. The undoped stacks' and crystalline oxides' values were calculated beforehand in our DFT code, with the same PAW files. A threshold shift is the vacuum step of a blank, which is the same stack with a layer of HfO₂, less this stack's. The learned potential is poor for open 4f shells, so it melted Y in place of Tb, and only the DFT relaxation tells the two apart. There Tb is trivalent, with its 4f electrons held in the core, so their levels are left out of the gap.", "check_against_measurements": "This method missed its check: for six elements, differences between mean shifts were 0.32 V off, where 0.25 was allowed and predicting no change gives 0.44. That supports a large change's direction, and not its size. The other quantities are unchecked. No measured shift was compared for Tb. No measured shift was compared for W.", "limits": "There is no silicon channel, gate metal or fixed charge, and the layer was put at the interface by hand. The potentials have no explicit long-range electrostatics. PET-MAD's energies favour large dipoles more than r²SCAN's do, so it probably exaggerates differences between layers. The slab's free faces can set its gap. The melt's height is fixed by an assumed volume for each oxide, which the added thickness mostly repeats.", "note": "This is one small glass. Its step scatters from glass to glass by 0.6 to 1.2 V, depending on the layer, so only the mean of many is a prediction. A state's shares are as our DFT code divides it among the atoms, and another division would give other shares.", "caution": "Some of these results are doubtful; see the notes after them.", "zero_of_the_shifts": "The blank only adds HfO₂ to HfO₂, which should shift nothing, yet its vacuum step lies 0.26 ± 0.05 V from that of the stack with no layer, for an unknown cause. So the zero of these shifts is unsure by about that much, and those from the blank were mostly more negative than the measured ones. This layer's mean shift is negative from the blank and positive from the stack with no layer, so the calculation doesn't show which way it moves a threshold.", "threshold_shift_of_all_cells_V": {"mean": -0.208, "standard_error": 0.063, "cells": 125, "mean_from_the_stack_with_no_layer": 0.048}, "r2SCAN": {"vacuum_step_hafnia_less_silica_eV": -1.405, "slab_gap_eV": 2.891, "highest_filled_state_shares": {"O": 0.95, "Si": 0.0, "Hf": 0.05, "W": 0.0, "Tb": 0.0}, "lowest_empty_state_shares": {"O": 0.36, "Si": 0.01, "Hf": 0.01, "W": 0.6, "Tb": 0.02}, "threshold_shift_V": 0.398, "largest_force_left_eV_per_angstrom": 0.308, "dopants": {"Tb": {"effective_coordination_number": 5.38, "oxygen_bond_angstrom": 2.283, "share_of_its_oxygens_on_Si": 0.35, "share_of_its_oxygens_on_Hf": 0.43}, "W": {"effective_coordination_number": 4.81, "oxygen_bond_angstrom": 1.858, "share_of_its_oxygens_on_Si": 0.42, "share_of_its_oxygens_on_Hf": 0.21}}, "Si_O_Si_bridges": 39, "oxygens_on_one_Si": 18, "O_O_bonds": 0}, "structure_from_the_learned_potentials": {"cell_angstrom": [10.5, 10.5, 30.0], "elements": "O Si O Si O O O O O O Si O Si O O O O Si O Si O O O Si O O Si O O O O Si Si Si O O Si O Si O O O O O O O Si Si Si O Si O Si Si O Si O O O O Si O Si Si O O O O O O Si O O Hf O O Hf Hf Hf Hf O Hf O O Hf O Hf Hf Hf Hf O Hf O O O Hf O O Hf Hf O O O O O O O O O O O Hf Hf O O O O O Hf O Hf Hf O Hf Hf O O O Hf O O O O O O O Hf O O O O O O O O W O Tb Tb W Tb O O O O W W O O O O O O O O O O O O Tb", "tags": "01110011101001001010010001100110000011100011000111010000011110111111101121121222211212222111122112211222212212121121222121121112222112111112121111111111111111111111111111", "positions_angstrom": [[3.092, 1.121, 7.61], [0.585, 9.605, 10.303], [5.292, 5.827, 9.871], [7.213, 10.364, 10.765], [2.183, 6.984, 5.819], [3.866, 6.94, 7.86], [1.527, 2.111, 9.729], [10.201, 8.34, 9.803], [1.547, 9.54, 14.433], [9.058, 6.115, 8.528], [0.134, 9.336, 15.278], [5.565, 9.463, 7.452], [1.804, 0.98, 8.576], [0.28, 5.916, 10.59], [3.583, 2.873, 5.796], [0.832, 9.074, 6.457], [9.528, 2.966, 10.377], [8.568, 6.41, 7.018], [1.851, 10.011, 9.356], [7.041, 9.083, 8.013], [3.903, 4.361, 8.093], [6.339, 5.924, 12.276], [1.005, 6.893, 8.131], [4.42, 4.039, 6.579], [9.868, 6.897, 6.128], [5.094, 6.772, 14.835], [8.287, 10.393, 13.464], [9.535, 0.22, 5.449], [8.294, 2.97, 8.079], [10.498, 4.943, 15.175], [0.593, 2.089, 12.335], [8.001, 0.454, 5.982], [0.483, 0.132, 6.184], [3.167, 1.306, 6.005], [6.786, 10.088, 5.244], [8.024, 4.979, 6.395], [1.796, 5.717, 11.144], [6.948, 3.839, 13.585], [5.6, 2.364, 16.618], [7.524, 7.674, 7.26], [7.779, 2.079, 5.803], [0.487, 0.898, 7.631], [7.127, 9.167, 9.631], [8.669, 2.936, 15.467], [7.997, 10.326, 7.511], [5.934, 3.531, 6.786], [3.774, 6.914, 6.215], [8.061, 2.785, 9.708], [0.238, 1.953, 10.781], [1.164, 9.314, 11.822], [7.532, 3.424, 6.727], [7.026, 3.897, 10.394], [3.947, 5.738, 8.966], [5.308, 9.598, 5.855], [4.627, 8.132, 5.503], [0.841, 7.464, 6.607], [4.285, 0.281, 5.437], [7.528, 1.292, 10.031], [5.852, 0.052, 11.583], [10.204, 0.439, 10.431], [5.727, 10.383, 18.395], [4.343, 5.45, 5.751], [10.352, 6.793, 9.278], [5.858, 4.835, 11.035], [9.687, 10.361, 14.376], [2.381, 7.108, 11.738], [2.019, 4.534, 12.227], [2.665, 5.494, 9.852], [3.858, 8.98, 13.175], [1.712, 0.873, 5.372], [7.486, 2.597, 14.426], [7.097, 9.81, 19.148], [3.67, 3.061, 22.749], [6.327, 7.72, 19.257], [5.269, 8.92, 17.762], [8.871, 8.307, 24.704], [0.929, 8.216, 18.389], [10.168, 3.056, 24.332], [2.256, 8.309, 23.231], [4.92, 3.057, 24.333], [6.391, 10.057, 22.941], [0.679, 0.769, 18.303], [4.007, 2.402, 16.555], [8.92, 6.556, 22.746], [8.625, 10.14, 20.476], [8.871, 1.309, 24.703], [10.168, 6.556, 24.331], [10.169, 10.056, 24.333], [7.505, 1.306, 23.228], [1.196, 5.197, 19.263], [2.38, 8.296, 21.186], [3.344, 2.99, 20.24], [3.742, 1.867, 12.998], [8.92, 10.055, 22.746], [3.622, 8.309, 24.707], [6.348, 4.624, 19.077], [4.675, 0.489, 19.446], [3.621, 4.813, 24.708], [2.255, 4.81, 23.232], [3.657, 6.742, 20.677], [4.568, 4.394, 14.281], [0.812, 4.807, 24.754], [3.621, 1.31, 24.706], [8.871, 4.808, 24.704], [1.143, 6.558, 22.943], [5.614, 6.277, 17.936], [8.922, 3.057, 22.745], [6.064, 8.306, 24.752], [2.415, 5.375, 16.284], [6.393, 3.056, 22.943], [10.255, 4.563, 20.58], [4.919, 10.056, 24.333], [2.244, 3.248, 16.969], [10.044, 9.49, 19.272], [6.064, 1.306, 24.754], [6.26, 3.761, 17.083], [1.142, 3.057, 22.944], [1.142, 10.059, 22.944], [7.506, 4.806, 23.228], [7.741, 1.357, 21.118], [2.255, 1.308, 23.232], [8.986, 6.321, 20.663], [9.913, 1.449, 19.727], [7.505, 8.307, 23.229], [3.342, 10.005, 20.555], [2.52, 4.842, 21.002], [8.15, 3.619, 18.799], [3.67, 10.058, 22.748], [4.919, 6.556, 24.332], [6.392, 6.556, 22.941], [3.671, 6.56, 22.748], [5.214, 3.251, 19.894], [7.925, 6.355, 18.951], [0.813, 8.307, 24.756], [2.961, 4.284, 18.63], [0.202, 6.948, 19.859], [8.891, 3.013, 20.549], [7.888, 8.183, 20.977], [2.077, 9.839, 18.906], [0.813, 1.306, 24.756], [1.964, 7.901, 16.595], [6.064, 4.806, 24.754], [4.793, 8.466, 20.407], [2.574, 1.291, 21.15], [7.675, 4.725, 21.084], [2.218, 8.422, 13.063], [0.858, 1.764, 16.468], [8.895, 4.633, 16.941], [3.997, 7.064, 16.816], [0.939, 6.38, 15.702], [5.22, 0.199, 13.515], [0.395, 4.032, 17.856], [4.607, 4.05, 11.714], [2.164, 3.284, 14.578], [0.144, 9.715, 16.848], [6.194, 5.561, 14.097], [3.362, 3.57, 13.196], [8.342, 9.907, 11.916], [8.168, 1.559, 13.374], [6.12, 1.95, 15.061], [7.576, 5.818, 15.145], [2.581, 6.878, 18.906], [7.032, 9.813, 14.232], [1.999, 6.949, 14.164], [2.168, 2.027, 18.72], [10.227, 7.794, 15.023], [6.156, 1.038, 17.377], [5.504, 6.078, 20.354], [10.49, 6.512, 17.334], [0.109, 2.275, 14.403]]}, "structure_after_r2SCAN": {"cell_angstrom": [10.5, 10.5, 30.0], "elements": "O Si O Si O O O O O O Si O Si O O O O Si O Si O O O Si O O Si O O O O Si Si Si O O Si O Si O O O O O O O Si Si Si O Si O Si Si O Si O O O O Si O Si Si O O O O O O Si O O Hf O O Hf Hf Hf Hf O Hf O O Hf O Hf Hf Hf Hf O Hf O O O Hf O O Hf Hf O O O O O O O O O O O Hf Hf O O O O O Hf O Hf Hf O Hf Hf O O O Hf O O O O O O O Hf O O O O O O O O W O Tb Tb W Tb O O O O W W O O O O O O O O O O O O Tb", "tags": "01110011101001001010010001100110000011100011000111010000011110111111101121121222211212222111122112211222212212121121222121121112222112111112121111111111111111111111111111", "positions_angstrom": [[3.092, 1.121, 7.61], [0.587, 9.588, 10.33], [5.344, 5.855, 9.786], [7.172, 10.35, 10.699], [2.183, 6.984, 5.819], [3.866, 6.94, 7.86], [1.502, 2.125, 9.703], [10.255, 8.261, 9.886], [1.654, 9.611, 14.511], [9.058, 6.115, 8.528], [0.128, 9.249, 15.05], [5.565, 9.463, 7.452], [1.804, 0.98, 8.576], [0.219, 5.684, 10.457], [3.583, 2.873, 5.796], [0.832, 9.074, 6.457], [9.48, 2.93, 10.376], [8.568, 6.41, 7.018], [1.849, 10.014, 9.373], [7.041, 9.083, 8.013], [3.903, 4.361, 8.093], [6.705, 5.95, 12.101], [1.005, 6.893, 8.131], [4.42, 4.039, 6.579], [9.868, 6.897, 6.128], [5.142, 6.894, 14.349], [8.228, 10.33, 13.362], [9.535, 0.22, 5.449], [8.294, 2.97, 8.079], [10.439, 4.799, 14.703], [0.569, 2.023, 12.268], [8.001, 0.454, 5.982], [0.483, 0.132, 6.184], [3.167, 1.306, 6.005], [6.786, 10.088, 5.244], [8.024, 4.979, 6.395], [1.688, 5.624, 11.119], [6.784, 3.706, 13.422], [5.345, 2.06, 16.422], [7.524, 7.674, 7.26], [7.779, 2.079, 5.803], [0.487, 0.898, 7.631], [7.111, 9.123, 9.614], [8.454, 2.903, 15.373], [7.997, 10.326, 7.511], [5.934, 3.531, 6.786], [3.774, 6.914, 6.215], [8.029, 2.762, 9.687], [0.2, 1.915, 10.725], [1.115, 9.394, 11.879], [7.532, 3.424, 6.727], [6.972, 3.856, 10.331], [3.947, 5.738, 8.966], [5.308, 9.598, 5.855], [4.627, 8.132, 5.503], [0.841, 7.464, 6.607], [4.285, 0.281, 5.437], [7.471, 1.274, 9.972], [5.788, 0.024, 11.481], [10.169, 0.409, 10.347], [5.41, 10.075, 18.152], [4.343, 5.45, 5.751], [10.357, 6.746, 9.274], [5.957, 4.942, 10.976], [9.656, 10.254, 14.192], [1.925, 7.054, 11.809], [2.011, 4.43, 12.164], [2.733, 5.587, 9.942], [3.714, 8.894, 12.916], [1.712, 0.873, 5.372], [7.32, 2.505, 14.308], [6.749, 9.428, 18.894], [3.276, 2.617, 22.475], [5.942, 7.36, 18.915], [4.938, 8.664, 17.429], [8.476, 7.863, 24.43], [0.6, 7.835, 18.181], [9.773, 2.612, 24.058], [1.862, 7.865, 22.957], [4.525, 2.613, 24.059], [5.997, 9.613, 22.667], [0.384, 0.446, 18.051], [3.752, 1.986, 16.339], [8.525, 6.112, 22.472], [8.274, 9.714, 20.227], [8.476, 0.865, 24.429], [9.773, 6.112, 24.057], [9.774, 9.612, 24.058], [7.11, 0.862, 22.954], [0.902, 4.745, 19.173], [1.999, 7.887, 20.91], [3.094, 2.561, 20.06], [3.906, 2.007, 12.835], [8.525, 9.611, 22.472], [3.227, 7.865, 24.433], [5.975, 4.259, 18.803], [4.335, 0.147, 19.207], [3.227, 4.369, 24.434], [1.861, 4.366, 22.958], [3.315, 6.344, 20.411], [4.49, 4.45, 14.439], [0.417, 4.363, 24.48], [3.227, 0.866, 24.432], [8.476, 4.364, 24.43], [0.748, 6.114, 22.669], [5.208, 5.995, 17.603], [8.527, 2.613, 22.471], [5.67, 7.862, 24.478], [2.177, 5.144, 16.142], [5.998, 2.612, 22.669], [9.877, 4.133, 20.404], [4.524, 9.612, 24.059], [2.061, 2.974, 16.802], [9.738, 9.094, 19.085], [5.669, 0.862, 24.48], [5.893, 3.485, 16.893], [0.747, 2.613, 22.67], [0.748, 9.615, 22.67], [7.111, 4.362, 22.954], [7.381, 0.925, 20.845], [1.86, 0.864, 22.958], [8.563, 5.887, 20.386], [9.548, 1.088, 19.416], [7.11, 7.863, 22.955], [2.983, 9.602, 20.285], [2.212, 4.39, 20.808], [7.833, 3.31, 18.54], [3.276, 9.614, 22.474], [4.524, 6.112, 24.058], [5.997, 6.112, 22.667], [3.276, 6.116, 22.474], [4.965, 2.849, 19.718], [7.535, 5.96, 18.626], [0.418, 7.863, 24.482], [2.771, 3.923, 18.469], [-0.302, 6.419, 19.396], [8.502, 2.594, 20.267], [7.522, 7.756, 20.698], [1.742, 9.509, 18.662], [0.418, 0.862, 24.482], [1.767, 7.656, 16.505], [5.669, 4.362, 24.48], [4.408, 8.07, 20.079], [2.21, 0.866, 20.89], [7.278, 4.32, 20.809], [2.077, 8.371, 13.116], [0.645, 1.532, 16.259], [8.628, 4.591, 16.821], [3.842, 6.898, 16.238], [0.832, 6.189, 15.415], [5.094, 0.073, 13.397], [0.17, 3.918, 17.542], [4.706, 4.434, 11.909], [2.14, 3.152, 14.486], [-0.14, 9.41, 16.629], [6.129, 5.495, 13.827], [3.365, 3.619, 13.22], [8.302, 9.885, 11.812], [8.121, 1.497, 13.308], [5.978, 1.768, 14.898], [7.385, 5.662, 15.036], [2.105, 6.428, 18.784], [6.962, 9.746, 14.104], [2.348, 6.851, 14.245], [1.814, 1.751, 18.538], [10.512, 7.744, 14.372], [5.924, 0.759, 17.202], [5.168, 5.73, 20.041], [10.072, 6.483, 16.75], [-0.076, 2.318, 14.271]]}, "notes_on_the_results": {"known_limit": "Where our DFT code holds a lanthanide's 4f shell in the core, it uses pslibrary's PAW files with an added f projector. That projector was set by agreement with VASP, so a repeat in VASP isn't wholly independent. "}, "run_times": ["melt and quench of 2 cells with the learned potential PET-MAD, 64 runs (170 atoms): 2,822 to 5,839 s each on 4 vCPUs (AMD EPYC, Intel Xeon).", "r²SCAN relaxation in our DFT code, 128 runs (170 atoms): 163 to 1,241 s each on 16 vCPUs (AMD EPYC, Intel Xeon).", "HSE06 single point in our DFT code, 3 runs (170 atoms): 606 to 1,069 s each on 16 vCPUs (AMD EPYC, Intel Xeon)."]}